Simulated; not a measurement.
{"fragment": "BOC(CH3)(CHC(CH3)(O))", "formula": "BC5H7O2", "face": "Ir(111)", "about": "Part of a network of reactions for the thermal atomic layer deposition of Ir on itself. The slab was cut from the crystal at rev-vdW-DF2's lattice (a = 3.859 Å), and is 11.1 Å thick, with its lowest 67% of atoms held. In rev-vdW-DF2's tests of this slab with Cl, CO and an adatom, a finer k-mesh than the energies' moved an energy of adsorption by up to 0.02 eV (1.0%), a wider cell (where the site was the same) by 0.05 eV (2.3%), and more held layers by 0.06 eV (2.9%), where the percentages are of those energies' mean size.", "method": "Plane-wave PAW DFT. rev-vdW-DF2 made the structures and vibrations, from starts that learned potentials proposed, and r²SCAN+rVV10, optB88-vdW and RPBE are single points on those structures. optB88-vdW is close kin to rev-vdW-DF2, so their agreement shows little, and RPBE has no dispersion, so it binds large fragments too weakly. A star marks what is adsorbed. Each fragment is alone in its cell on a clean face, where a film that grows is crowded and rough. Energies are electronic, with no zero-point energy unless they say so. The slab is Ir96, with its lowest 64 atoms held, in a cell of 1.03 nm² by 30 Å, with a dipole correction. Its k-mesh is 2×2 shifted for structures and 3×3 shifted for energies, which are extrapolated from a Gaussian smearing of 0.2 eV. Each energy had a search for lower electronic states. rev-vdW-DF2's also tested for a magnet, and the other methods have spin only where it found one. Free molecules and solids were relaxed in rev-vdW-DF2 too, in cells and meshes of their own, and each method has one cutoff for them and the slab. Atoms count as bonded within 1.22 times the sum of their covalent radii plus 0.1 Å, and hollows of different stacking aren't told apart. Wavenumbers are with the slab held still, so by the reduced mass the stretch of a bond to one of its atoms is too low, by up to about half where that atom is much the lighter.", "search": "The learned potential PET-MAD relaxed 112 starts, which were made by docking it at random sites. It then tried 96 changes to the lowest. Another learned potential relaxed 144 more starts. DFT relaxed 5 of the proposed structures.", "known_errors": ["Against 9 binding energies of H, O and small molecules on Ru, Rh and Ir, derived from measurements, the mean absolute error was 0.33 eV (29% of the mean size) in rev-vdW-DF2, 0.49 (43%) in r²SCAN+rVV10, 0.33 (29%) in optB88-vdW and 0.29 (25%) in RPBE. In rev-vdW-DF2, all of them were too strong. RPBE's error is mostly that of NH₃ and two alkanes, which it binds too weakly or not at all. In rev-vdW-DF2, 7 differences between them of over 0.2 eV (0.61 on average) were 25% off, and 100% had the right sign. So rev-vdW-DF2 missed our pass mark (0.2 eV and 25%, with differences under 50% off and 85% right in sign). Trends between faces are barely tested. No measured case had a halogen, a precursor or a large ligand, or was on Mo or a compound.", "A random 75 early fragments were searched again, about three times as hard and from another seed. In rev-vdW-DF2 that found a state over 0.1 eV lower (3% of a mean formation energy) in 6 of them, by at most 0.8 eV. The larger ones among them had had about 50 to 65 starts on PET-MAD, where later ones have 112."], "first_starts_that_became_something_else_on_PET-MAD": {"cyclo[BC(CH3)(CHC(CH3)(O))O]*": 24, "cyclo[BOC(CH3)CHC(CH3)O]*": 1}, "formation_energy_eV": {"reaction": "BH3(g) + 2 H2O(g) + 5 CH4(g) → BOC(CH3)(CHC(CH3)(O))* + 10 H2(g)", "rev-vdW-DF2": 1.76, "r²SCAN+rVV10": 2.01, "optB88-vdW": 1.82, "RPBE": 4.49, "range": "2.73 eV, 108% of their mean size (0.25 eV without RPBE)", "signs": "agree"}, "in_rev-vdW-DF2": {"bonded": "B to 3 Ir; C to 1 Ir (×2); O to 1 Ir", "bonds_to_the_slab_Å": {"B1–Ir(s)": [2.08, 2.14, 2.21], "C3–Ir(s)": [2.12], "C8–Ir(s)": [2.2], "O15–Ir(s)": [2.11]}, "own_bonds_Å": {"B1–O2": 1.38, "O2–C3": 1.48, "C3–C4": 1.52, "C3–C8": 1.55, "C8–C10": 1.46, "C10–C11": 1.49, "C10–O15": 1.26}, "bader_charge_e": 0.05, "bader_charges_e": {"B1": 1.06, "O2": -1.25, "C3": 0.3, "C4": 0.03, "C8": -0.1, "C10": 0.83, "C11": 0.01, "O15": -1.05}, "work_function_eV": {"clean": 5.75, "with_it": 4.62}, "d_band_centre_of_the_bonded_atoms_when_clean_eV": -2.13, "largest_move_of_a_slab_atom_Å": 0.17, "wavenumbers_cm-1": "52 107 116 143 151 217 224 254 282 305 322 375 414 437 477 517 522 619 653 703 831 916 957 982 996 1002 1056 1088 1184 1202 1312 1341 1341 1391 1399 1409 1414 1518 2885 2942 2951 2979 2983 2998 3058", "poses_and_their_eV_above_it_on_the_structures_mesh": [["B to 3 Ir; C to 1 Ir (×2); O to 1 Ir", 0.0], ["B to 3 Ir; C to 1 Ir (×2); O to 1 Ir", 0.04], ["B to 3 Ir; C to 1 Ir (×3); O to 1 Ir", 0.06], ["B to 3 Ir; C to 1 Ir (×2); C to 2 Ir; H to 1 Ir; O to 1 Ir", 0.13]], "structure_Å": "B1 0.00 0.00 1.46; O2 0.17 0.66 2.66; C3 -0.16 2.00 2.13; C4 -1.42 2.44 2.86; H5 -2.25 1.74 2.68; H6 -1.20 2.46 3.94; H7 -1.73 3.45 2.55; C8 0.94 3.09 2.21; H9 0.59 3.94 2.82; C10 2.21 2.57 2.73; C11 2.75 3.08 4.02; H12 2.90 4.17 3.93; H13 2.02 2.91 4.83; H14 3.71 2.59 4.26; O15 2.86 1.67 2.13; Ir(s) -1.53 -0.86 0.11; Ir(s) -0.22 1.60 0.05; Ir(s) 1.26 -0.89 0.06; Ir(s) 1.21 3.86 0.17; Ir(s) 2.63 1.50 0.04"}, "doubts": ["Some of these results are doubtful; see the notes after them."], "notes_on_the_results": {"doubts": ["In DFT 1 of its 5 starts didn't stay whole, and the lowest of those became cyclo[BC(CH3)(CHC(CH3)(O))O]*, so this minimum may be a high and short-lived one, whose energy is no guide to how strongly the face binds it."]}, "run_times": ["a search for a fragment's poses with the learned potential PET-MAD (111 atoms): 1,025 s on 16 vCPUs (AMD EPYC).", "relaxations with a learned potential, and not DFT (111 atoms): 33 s on one shared H100.", "rev-vdW-DF2 relaxation of a slab, 6 runs (96 to 111 atoms): 58 to 325 s each on 16 vCPUs (AMD EPYC).", "rev-vdW-DF2 single point on a slab, with a search for lower electronic states, 3 runs (96 to 111 atoms): 37 to 854 s each on 16 vCPUs (AMD EPYC).", "r²SCAN+rVV10 single point on a slab, with a search for lower electronic states, 2 runs (96 to 111 atoms): 276 to 386 s each on 16 vCPUs (AMD EPYC).", "optB88-vdW single point on a slab, with a search for lower electronic states, 2 runs (96 to 111 atoms): 70 to 135 s each on 16 vCPUs (AMD EPYC).", "RPBE single point on a slab, with a search for lower electronic states, 2 runs (96 to 111 atoms): 52 to 79 s each on 16 vCPUs (AMD EPYC).", "rev-vdW-DF2 force constants of an adsorbate by finite differences in the DFT code, 3 runs (111 atoms): 822 to 948 s each on 16 vCPUs (AMD EPYC)."]}